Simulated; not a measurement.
{"formula": "CsTl2LaBr6", "space_group": "R3", "property": "refractive index and optical absorption", "method": {"name": "r²SCAN+rVV10 by independent particles, moved to HSE06's gap, without excitons, local fields, phonons or spin–orbit coupling", "program": "dft", "known_error": "In our tests on 54 crystals with direct gaps over 1.2 eV, it missed the refractive index measured below the gap by 3% on average, while Abbe numbers were about a quarter too high, and absorption near the edge was often only half the measured."}, "notes": ["If p, d or f levels of Tl form a band edge, spin–orbit coupling mixes them, which can brighten a weak or forbidden transition, though not one that parity forbids. r²SCAN+rVV10 misplaces the f levels of La, so the transitions from or to them are unreliable.", "The onsets share the error of HSE06's gap. In our tests on ten halides of Tl or Pb, HSE06 without spin–orbit coupling missed the measured gap by 0.3 eV on average, either way.", "In our tests on five halides of Tl or Pb, HSE06's gap with the coupling was 0.4 to 1.0 eV narrower than the measured one.", "The remaining notes are on the crystal's structure and ground state.", "Without spin–orbit coupling, the gap in r²SCAN+rVV10 of a halide of Tl or Pb is typically about 10% too narrow.", "With spin–orbit coupling a gap in r²SCAN+rVV10 is usually too narrow, so it needn't be nearer the real one than the gap without."], "caution": "Some of these results are doubtful; see the notes after them.", "structure": {"cell": {"a": 8.372, "c": 20.338}, "sites": [["Cs", "3a", 0, 0, 0], ["Tl", "3a", 0, 0, 0.2158], ["Tl", "3a", 0, 0, 0.7398], ["La", "3a", 0, 0, 0.5276], ["Br", "9b", 0.0543, 0.7056, 0.1198], ["Br", "9b", 0.0905, 0.3781, 0.2893]], "relaxed_in": "r²SCAN+rVV10", "starting_structure": "a calculated one from the Alexandria database"}, "values": {"refractive_index_at_long_wavelengths": 1.83, "electronic_permittivity": 3.36, "refractive_index_at_589_nm": 1.88, "refractive_index_at_589_nm_by_polarisation": {"across c": 1.89, "along c": 1.86}, "birefringence_at_long_wavelengths": 0.022, "birefringence_at_589_nm": 0.025, "abbe_number": 25, "onset_of_direct_absorption_at_1_per_μm_eV": 4.93, "onset_above_band_gap_eV": 0.33, "onset_of_direct_absorption_at_10_per_μm_eV": 5.38, "direct_absorption_at_589_nm_per_μm": 0, "efficiency_of_an_ideal_solar_cell_0.5_μm_thick_by_direct_absorption_percent": 0.0}, "ground_state": {"method": "r²SCAN+rVV10", "program": "dft", "energy_above_hull_meV_per_atom": 84, "magnetic_order": "none"}, "notes_on_the_results": {"notes": ["Every transition is moved up by 1.02 eV, which makes the least direct gap 4.80 eV, as in HSE06. The band gap in HSE06 is 4.60 eV, and without phonons nothing is absorbed between the two.", "The transition across r²SCAN+rVV10's least direct gap, at Γ, is forbidden or nearly so: its Kane energy 2|p|²/m is under 0.01 eV. The first transition at that point whose mean Kane energy is 1 eV or more lies 0.56 eV higher.", "The polarisations' onsets lie close together: their spread, from where one reaches 1 per μm to where all do, is 0.01 eV.", "Up to 12 eV, the mean ε₂, smoothed by 0.1 eV, has peaks of 4.7 at 5.8 eV, 6.0 at 6.7 eV and 3.7 at 8.7 eV.", "Spin–orbit coupling, which is left out, narrows the least direct gap by 0.50 eV, and may move the onsets by as much.", "The remaining notes are on the crystal's structure and ground state.", "The crystal's relaxation moved far from the starting structure."]}, "run_times": {"this_property": ["HSE06 single point with band energies (10 atoms, 16 k-points, bands at 4 k-points): 26 s on 16 vCPUs (Intel Xeon).", "r²SCAN+rVV10 single point with independent-particle optics (10 atoms, 50 k-points, 125 bands, k·p interpolation between the k-points): 71 s on 4 vCPUs (Intel Xeon).", "r²SCAN+rVV10 single point with independent-particle optics (10 atoms, 50 k-points, 1 k-point for the optics, 44 empty bands): 45 s on 4 vCPUs (Intel Xeon).", "Together these used 15 vCPU-minutes."]}}